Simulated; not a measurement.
{"formula": "KZnPO4", "space_group": "Pna2_1", "property": "Raman spectrum", "method": {"name": "harmonic modes at Γ, from force constants, Born charges and Raman tensors by perturbation theory in r²SCAN, with Placzek's formula for a powder's areas at 532 nm and 300 K, off resonance", "program": "The DFT code, with our own scripts for the modes, their symmetries and their areas", "known_error": "In our tests on 40 insulators, half of 110 measured Raman lines were met within 1.4%, and nine in ten within 7%; none of those crystals had an imaginary mode at Γ."}, "notes": ["Strongest means of largest area. Widths aren't calculated, and a narrow line may stand taller.", "A mode whose frequency is imaginary or zero has no Raman strength.", "Only a few kinds of bond are examined in naming a mode's motion, so it may also stretch others.", "A negative frequency is an imaginary one.", "Stability away from Γ wasn't calculated.", "The remaining notes are on the crystal's structure and ground state.", "A real form can lie above another if it is made at high pressure or temperature. DFT can also misrank two forms, as r²SCAN puts rutile above anatase, and hcp Co above bcc.", "The gap in r²SCAN is typically 20 to 30% too narrow, by our tests."], "caution": "Some of these results are doubtful; see the notes after them.", "values": {"lines_allowed_by_symmetry": 81, "strongest_line_cm-1": null, "strongest_line_percent_of_area": null, "strongest_line_efficiency_1e-9_per_cm_per_sr": null, "total_efficiency_1e-9_per_cm_per_sr": null, "lines": [{"frequency_cm-1": -41, "symmetry": "A2", "area_percent_of_strongest": null, "kinetic_energy_and_motion": "O 84%; turns PO₄ groups"}, {"frequency_cm-1": 7, "symmetry": "B2", "area_percent_of_strongest": null, "kinetic_energy_and_motion": "O 86%; turns PO₄ groups"}, {"frequency_cm-1": 42, "symmetry": "A1", "area_percent_of_strongest": null, "kinetic_energy_and_motion": "O 56%, Zn 31%"}, {"frequency_cm-1": 59, "symmetry": "B2", "area_percent_of_strongest": null, "kinetic_energy_and_motion": "O 36%, Zn 31%, K 23%"}, {"frequency_cm-1": 63, "symmetry": "B1", "area_percent_of_strongest": null, "kinetic_energy_and_motion": "O 51%, K 24%, Zn 22%"}, {"frequency_cm-1": 66, "symmetry": "A2", "area_percent_of_strongest": null, "kinetic_energy_and_motion": "O 47%, Zn 28%"}, {"frequency_cm-1": 80, "symmetry": "A1", "area_percent_of_strongest": null, "kinetic_energy_and_motion": "K 62%, Zn 20%, O 16%"}, {"frequency_cm-1": 91, "symmetry": "B1", "area_percent_of_strongest": null, "kinetic_energy_and_motion": "K 78%"}, {"frequency_cm-1": 92, "symmetry": "B2", "area_percent_of_strongest": null, "kinetic_energy_and_motion": "K 34%, Zn 33%, O 22%"}, {"frequency_cm-1": 94, "symmetry": "A2", "area_percent_of_strongest": null, "kinetic_energy_and_motion": "K 56%, Zn 27%"}, {"frequency_cm-1": 97, "symmetry": "A2", "area_percent_of_strongest": null, "kinetic_energy_and_motion": "K 58%, O 27%"}, {"frequency_cm-1": 103, "symmetry": "B1", "area_percent_of_strongest": null, "kinetic_energy_and_motion": "K 44%, O 34%, Zn 21%"}, {"frequency_cm-1": 103, "symmetry": "A1", "area_percent_of_strongest": null, "kinetic_energy_and_motion": "K 53%, O 28%"}, {"frequency_cm-1": 104, "symmetry": "B2", "area_percent_of_strongest": null, "kinetic_energy_and_motion": "K 44%, Zn 27%, O 22%"}, {"frequency_cm-1": 109, "symmetry": "A1", "area_percent_of_strongest": null, "kinetic_energy_and_motion": "K 58%, O 37%"}, {"frequency_cm-1": 114, "symmetry": "A2", "area_percent_of_strongest": null, "kinetic_energy_and_motion": "O 39%, K 37%, Zn 22%"}, {"frequency_cm-1": 116, "symmetry": "B1", "area_percent_of_strongest": null, "kinetic_energy_and_motion": "K 61%, O 25%"}, {"frequency_cm-1": 117, "symmetry": "B2", "area_percent_of_strongest": null, "kinetic_energy_and_motion": "K 65%, O 28%"}, {"frequency_cm-1": 119, "symmetry": "A1", "area_percent_of_strongest": null, "kinetic_energy_and_motion": "O 43%, Zn 29%, K 19%"}, {"frequency_cm-1": 128, "symmetry": "A1", "area_percent_of_strongest": null, "kinetic_energy_and_motion": "O 55%, K 28%"}, {"frequency_cm-1": 128, "symmetry": "B1", "area_percent_of_strongest": null, "kinetic_energy_and_motion": "K 38%, Zn 34%, O 20%"}, {"frequency_cm-1": 141, "symmetry": "A2", "area_percent_of_strongest": null, "kinetic_energy_and_motion": "K 60%, Zn 25%"}, {"frequency_cm-1": 148, "symmetry": "A1", "area_percent_of_strongest": null, "kinetic_energy_and_motion": "K 56%, O 31%"}, {"frequency_cm-1": 154, "symmetry": "B2", "area_percent_of_strongest": null, "kinetic_energy_and_motion": "O 51%, K 37%"}, {"frequency_cm-1": 159, "symmetry": "A2", "area_percent_of_strongest": null, "kinetic_energy_and_motion": "Zn 34%, O 32%, K 27%"}, {"frequency_cm-1": 163, "symmetry": "B1", "area_percent_of_strongest": null, "kinetic_energy_and_motion": "Zn 42%, O 32%, K 24%"}, {"frequency_cm-1": 166, "symmetry": "B2", "area_percent_of_strongest": null, "kinetic_energy_and_motion": "K 69%, O 24%"}, {"frequency_cm-1": 166, "symmetry": "B1", "area_percent_of_strongest": null, "kinetic_energy_and_motion": "O 82%; turns PO₄ groups"}, {"frequency_cm-1": 167, "symmetry": "A2", "area_percent_of_strongest": null, "kinetic_energy_and_motion": "K 40%, Zn 31%, O 24%"}, {"frequency_cm-1": 203, "symmetry": "B1", "area_percent_of_strongest": null, "kinetic_energy_and_motion": "O 53%, Zn 28%, P 19%; shifts PO₄ groups"}, {"frequency_cm-1": 212, "symmetry": "B2", "area_percent_of_strongest": null, "kinetic_energy_and_motion": "Zn 50%, O 41%"}, {"frequency_cm-1": 214, "symmetry": "A1", "area_percent_of_strongest": null, "kinetic_energy_and_motion": "Zn 60%, O 34%"}, {"frequency_cm-1": 220, "symmetry": "A2", "area_percent_of_strongest": null, "kinetic_energy_and_motion": "O 54%, Zn 33%"}, {"frequency_cm-1": 252, "symmetry": "B1", "area_percent_of_strongest": null, "kinetic_energy_and_motion": "O 54%, Zn 31%"}, {"frequency_cm-1": 252, "symmetry": "A2", "area_percent_of_strongest": null, "kinetic_energy_and_motion": "O 63%, P 21%, Zn 16%; shifts PO₄ groups"}, {"frequency_cm-1": 255, "symmetry": "A1", "area_percent_of_strongest": null, "kinetic_energy_and_motion": "O 54%, Zn 35%"}, {"frequency_cm-1": 261, "symmetry": "B2", "area_percent_of_strongest": null, "kinetic_energy_and_motion": "O 53%, Zn 38%"}, {"frequency_cm-1": 277, "symmetry": "B1", "area_percent_of_strongest": null, "kinetic_energy_and_motion": "O 62%, Zn 24%"}, {"frequency_cm-1": 285, "symmetry": "A2", "area_percent_of_strongest": null, "kinetic_energy_and_motion": "O 64%, Zn 23%"}, {"frequency_cm-1": 286, "symmetry": "A1", "area_percent_of_strongest": null, "kinetic_energy_and_motion": "O 54%, Zn 37%"}, {"frequency_cm-1": 289, "symmetry": "B2", "area_percent_of_strongest": null, "kinetic_energy_and_motion": "O 51%, Zn 36%"}, {"frequency_cm-1": 328, "symmetry": "B2", "area_percent_of_strongest": null, "kinetic_energy_and_motion": "O 78%, Zn 17%; turns PO₄ groups"}, {"frequency_cm-1": 332, "symmetry": "A1", "area_percent_of_strongest": null, "kinetic_energy_and_motion": "O 89%; turns PO₄ groups"}, {"frequency_cm-1": 335, "symmetry": "A2", "area_percent_of_strongest": null, "kinetic_energy_and_motion": "O 66%, Zn 25%; turns PO₄ groups"}, {"frequency_cm-1": 345, "symmetry": "B1", "area_percent_of_strongest": null, "kinetic_energy_and_motion": "O 64%, Zn 28%; turns PO₄ groups"}, {"frequency_cm-1": 422, "symmetry": "A1", "area_percent_of_strongest": null, "kinetic_energy_and_motion": "O 86%; bends PO₄ groups"}, {"frequency_cm-1": 426, "symmetry": "B1", "area_percent_of_strongest": null, "kinetic_energy_and_motion": "O 89%; bends PO₄ groups"}, {"frequency_cm-1": 427, "symmetry": "A2", "area_percent_of_strongest": null, "kinetic_energy_and_motion": "O 88%; bends PO₄ groups"}, {"frequency_cm-1": 431, "symmetry": "B2", "area_percent_of_strongest": null, "kinetic_energy_and_motion": "O 92%; bends PO₄ groups"}, {"frequency_cm-1": 440, "symmetry": "A1", "area_percent_of_strongest": null, "kinetic_energy_and_motion": "O 87%; bends PO₄ groups"}, {"frequency_cm-1": 447, "symmetry": "A2", "area_percent_of_strongest": null, "kinetic_energy_and_motion": "O 86%; bends PO₄ groups"}, {"frequency_cm-1": 455, "symmetry": "B1", "area_percent_of_strongest": null, "kinetic_energy_and_motion": "O 89%; bends PO₄ groups"}, {"frequency_cm-1": 460, "symmetry": "B2", "area_percent_of_strongest": null, "kinetic_energy_and_motion": "O 88%; bends PO₄ groups"}, {"frequency_cm-1": 572, "symmetry": "A1", "area_percent_of_strongest": null, "kinetic_energy_and_motion": "O 74%, P 23%; bends PO₄ groups"}, {"frequency_cm-1": 573, "symmetry": "B2", "area_percent_of_strongest": null, "kinetic_energy_and_motion": "O 74%, P 23%; bends PO₄ groups"}, {"frequency_cm-1": 574, "symmetry": "A2", "area_percent_of_strongest": null, "kinetic_energy_and_motion": "O 77%, P 18%; bends PO₄ groups"}, {"frequency_cm-1": 577, "symmetry": "B1", "area_percent_of_strongest": null, "kinetic_energy_and_motion": "O 77%, P 18%; bends PO₄ groups"}, {"frequency_cm-1": 591, "symmetry": "B2", "area_percent_of_strongest": null, "kinetic_energy_and_motion": "O 68%, P 31%; bends PO₄ groups"}, {"frequency_cm-1": 594, "symmetry": "B1", "area_percent_of_strongest": null, "kinetic_energy_and_motion": "O 69%, P 29%; bends PO₄ groups"}, {"frequency_cm-1": 596, "symmetry": "A2", "area_percent_of_strongest": null, "kinetic_energy_and_motion": "O 74%, P 24%; bends PO₄ groups"}, {"frequency_cm-1": 597, "symmetry": "A1", "area_percent_of_strongest": null, "kinetic_energy_and_motion": "O 71%, P 26%; bends PO₄ groups"}, {"frequency_cm-1": 602, "symmetry": "B2", "area_percent_of_strongest": null, "kinetic_energy_and_motion": "O 75%, P 23%; bends PO₄ groups"}, {"frequency_cm-1": 604, "symmetry": "B1", "area_percent_of_strongest": null, "kinetic_energy_and_motion": "O 78%, P 20%; bends PO₄ groups"}, {"frequency_cm-1": 604, "symmetry": "A1", "area_percent_of_strongest": null, "kinetic_energy_and_motion": "O 75%, P 21%; bends PO₄ groups"}, {"frequency_cm-1": 615, "symmetry": "A2", "area_percent_of_strongest": null, "kinetic_energy_and_motion": "O 76%, P 20%; bends PO₄ groups"}, {"frequency_cm-1": 963, "symmetry": "B1", "area_percent_of_strongest": null, "kinetic_energy_and_motion": "O 92%; stretches P–O"}, {"frequency_cm-1": 967, "symmetry": "B2", "area_percent_of_strongest": null, "kinetic_energy_and_motion": "O 94%; stretches P–O"}, {"frequency_cm-1": 968, "symmetry": "A2", "area_percent_of_strongest": null, "kinetic_energy_and_motion": "O 93%; stretches P–O"}, {"frequency_cm-1": 969, "symmetry": "A1", "area_percent_of_strongest": null, "kinetic_energy_and_motion": "O 91%; stretches P–O"}, {"frequency_cm-1": 996, "symmetry": "A1", "area_percent_of_strongest": null, "kinetic_energy_and_motion": "O 59%, P 41%; stretches P–O antisymmetrically"}, {"frequency_cm-1": 998, "symmetry": "B2", "area_percent_of_strongest": null, "kinetic_energy_and_motion": "O 58%, P 42%; stretches P–O antisymmetrically"}, {"frequency_cm-1": 1007, "symmetry": "A2", "area_percent_of_strongest": null, "kinetic_energy_and_motion": "O 59%, P 41%; stretches P–O antisymmetrically"}, {"frequency_cm-1": 1015, "symmetry": "B1", "area_percent_of_strongest": null, "kinetic_energy_and_motion": "O 59%, P 41%; stretches P–O antisymmetrically"}, {"frequency_cm-1": 1021, "symmetry": "B2", "area_percent_of_strongest": null, "kinetic_energy_and_motion": "O 62%, P 38%; stretches P–O antisymmetrically"}, {"frequency_cm-1": 1022, "symmetry": "A1", "area_percent_of_strongest": null, "kinetic_energy_and_motion": "O 62%, P 38%; stretches P–O antisymmetrically"}, {"frequency_cm-1": 1058, "symmetry": "B1", "area_percent_of_strongest": null, "kinetic_energy_and_motion": "O 62%, P 38%; stretches P–O antisymmetrically"}, {"frequency_cm-1": 1068, "symmetry": "A2", "area_percent_of_strongest": null, "kinetic_energy_and_motion": "O 62%, P 38%; stretches P–O antisymmetrically"}, {"frequency_cm-1": 1092, "symmetry": "A1", "area_percent_of_strongest": null, "kinetic_energy_and_motion": "O 65%, P 35%; stretches P–O antisymmetrically"}, {"frequency_cm-1": 1124, "symmetry": "B1", "area_percent_of_strongest": null, "kinetic_energy_and_motion": "O 65%, P 34%; stretches P–O antisymmetrically"}, {"frequency_cm-1": 1131, "symmetry": "A2", "area_percent_of_strongest": null, "kinetic_energy_and_motion": "O 63%, P 37%; stretches P–O antisymmetrically"}, {"frequency_cm-1": 1145, "symmetry": "B2", "area_percent_of_strongest": null, "kinetic_energy_and_motion": "O 66%, P 34%; stretches P–O antisymmetrically"}], "optical_modes_by_where_symmetry_allows_them": {"Raman": "21A2", "Raman and infrared": "20A1 + 20B1 + 20B2"}, "mean_electronic_permittivity": 2.49}, "structure": {"cell": {"a": 8.513, "b": 8.991, "c": 5.305}, "sites": [["K", "4a", 0.0029, 0.236, 0], ["Zn", "4a", 0.1965, 0.5845, 0.0092], ["P", "4a", 0.2087, 0.4238, 0.506], ["O", "4a", 0.0303, 0.4214, 0.48], ["O", "4a", 0.2178, 0.9366, 0.7398], ["O", "4a", 0.235, 0.7815, 0.1404], ["O", "4a", 0.2375, 0.0592, 0.1637]], "relaxed_in": "r²SCAN", "starting_structure": "a calculated one from the Materials Project"}, "ground_state": {"method": "r²SCAN", "program": "dft", "energy_above_hull_meV_per_atom": 10, "magnetic_order": "none"}, "notes_on_the_results": {"notes": ["Its lines under 50 cm⁻¹ aren't counted among the strongest, in the shares or in the efficiencies. They lie close to the laser's own line, and their areas go nearly as the inverse square of an unsure frequency. As calculated, and in percent of the strongest line above 50 cm⁻¹, those areas are 146 at 7 and 2 at 42 cm⁻¹.", "By the unsettled areas, the line of largest area above 50 cm⁻¹, at 332 cm⁻¹ and of symmetry A1, has an efficiency of 34.5 × 10⁻⁹ per cm and steradian, and 30% of the area of all the transverse lines above 50 cm⁻¹. Together, they have 117 × 10⁻⁹ per cm and steradian.", "The line at 969 cm⁻¹ is 90% as strong as the strongest, so a small error could make them change places.", "No strongest line or area counts as a value, since the structure is unstable as calculated.", "In the vibration at 332 cm⁻¹, with the largest move of an atom taken as 0.1 Å, the first-order changes of length include +0.02 to +0.07 Å for Zn–O (1.93 to 1.95 Å long) and −0.07 to +0.04 Å for K–O (2.70 to 3.23 Å long, and changing most at 2.79).", "For the three strongest lines above 50 cm⁻¹ by the unsettled areas, the sites with at least 15% of the kinetic energy are: O3 (38%), O2 (27%) and O4 (18%) in the A1 line at 332 cm⁻¹; O2 (44%) and O4 (25%) in the A1 line at 969 cm⁻¹; O1 (64%) and P (35%) in the A1 line at 1092 cm⁻¹. An element's sites are numbered in the structure's order.", "An imaginary frequency means that in r²SCAN the crystal would distort along that vibration. Moving the atoms along the vibration at 41i cm⁻¹ would lower the space group to P2_1.", "The polar mode at 7 cm⁻¹ is so soft that a small error in the forces would move it far.", "Polar modes are given at their transverse frequencies, with only the Raman area that is scattered within about 15 cm⁻¹ of those. Their longitudinal and oblique waves scatter at other frequencies, up to 1179 cm⁻¹, and are left out of the lines, the total and the shares.", "The remaining notes are on the crystal's structure and ground state.", "The crystal lies 10 meV per atom above another structure of this formula, one from the Materials Project in space group P6_3."]}, "run_times": {"this_property": ["r²SCAN DFPT Γ-point phonons, permittivity and Born charges with their ground state (28 atoms, 24 k-points, further k-points of its own for the field's response): 89 s on 16 vCPUs (AMD EPYC).", "r²SCAN DFPT Raman tensors and χ⁽²⁾ with their ground state (28 atoms, 12 k-points, 45-point k-mesh for the density and further k-points of its own for the field's response): 96 s on 16 vCPUs (AMD EPYC).", "Together these used 49 vCPU-minutes."]}}